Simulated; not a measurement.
{"series": "Loss of Me-amd from MCl2(Me-amd) as a radical, in the gas", "what_changes": "the central atom, M", "about": "These values are gathered from the members' own records, and the series may have further members that aren't given here. A pair of members is compared in the methods that have both. The methods disagree on it if two put it in opposite orders, each by more than any stated margin, and it's otherwise too close to tell if one is within that margin. Signs are counted likewise. A percentage is null where the mean size is within the margin. Agreement between methods doesn't show that they're right.", "quantities": [{"quantity": "the reaction's enthalpy at 298 K, in kJ/mol", "methods_and_checks": ["Single points, in Gaussian bases, on PBE0-D3(BJ) structures, with shared vibrational and spin–orbit terms. CCSD(T) is in a triple-zeta basis, with MP2's correction to quadruple zeta. A member may never have been made. The check that follows covers only the members that are marked as within it. On 36 measured main-group bond enthalpies (nearly all to H, halogens or alkyls, and none of them to Ga or In), ωB97M-V is off by a mean of 10 kJ/mol (3.1%), and passes the marks that were set beforehand."], "members": [{"member": "BCl2(Me-amd)", "note": "The DFT code warned of Me-amd in CCSD(T) (reference not lowest), so that method's value is less sure.", "ωB97M-V": 524.7, "PBE0-D3(BJ)": 508.6, "r²SCAN-D4": 478.2, "ωB97M(2)": 526.0, "CCSD(T)": 515.0}, {"member": "AlCl2(Me-amd)", "note": "The DFT code warned of Me-amd in CCSD(T) (reference not lowest), so that method's value is less sure.", "ωB97M-V": 521.0, "PBE0-D3(BJ)": 498.4, "r²SCAN-D4": 489.0, "ωB97M(2)": 520.6, "CCSD(T)": 518.5}, {"member": "GaCl2(Me-amd)", "note": "The DFT code warned of Me-amd in CCSD(T) (reference not lowest), so that method's value is less sure.", "ωB97M-V": 397.0, "PBE0-D3(BJ)": 386.5, "r²SCAN-D4": 376.5, "ωB97M(2)": 412.4, "CCSD(T)": 412.7}, {"member": "InCl2(Me-amd)", "note": "The DFT code warned of Me-amd in CCSD(T) (reference not lowest), so that method's value is less sure.", "ωB97M-V": 341.6, "PBE0-D3(BJ)": 323.8, "r²SCAN-D4": 314.9, "ωB97M(2)": 353.4, "CCSD(T)": 347.1}], "agreement": {"margin": 4.0, "all methods": {"on_each_member's_sign": {"agree": 4, "disagree": 0}, "on_each_pair's_order": {"agree": 5, "disagree": 1}}, "PBE0-D3(BJ) against ωB97M-V": {"on_each_member's_sign": {"agree": 4, "disagree": 0}, "on_each_pair's_order": {"agree": 5, "disagree": 0, "too_close_to_tell": 1}, "mean_difference": -16.8, "mean_absolute_difference_as_percent_of_the_mean_size": 3.8, "mean_absolute_difference_in_changes_between_members_as_percent_of_their_mean_size": 5.6}, "r²SCAN-D4 against ωB97M-V": {"on_each_member's_sign": {"agree": 4, "disagree": 0}, "on_each_pair's_order": {"agree": 5, "disagree": 0, "too_close_to_tell": 1}, "mean_difference": -31.4, "mean_absolute_difference_as_percent_of_the_mean_size": 7.0, "mean_absolute_difference_in_changes_between_members_as_percent_of_their_mean_size": 12.4}, "ωB97M(2) against ωB97M-V": {"on_each_member's_sign": {"agree": 4, "disagree": 0}, "on_each_pair's_order": {"agree": 5, "disagree": 0, "too_close_to_tell": 1}, "mean_difference": 7.02, "mean_absolute_difference_as_percent_of_the_mean_size": 1.6, "mean_absolute_difference_in_changes_between_members_as_percent_of_their_mean_size": 8.6}, "CCSD(T) against ωB97M-V": {"on_each_member's_sign": {"agree": 4, "disagree": 0}, "on_each_pair's_order": {"agree": 5, "disagree": 0, "too_close_to_tell": 1}, "mean_difference": 2.25, "mean_absolute_difference_as_percent_of_the_mean_size": 1.9, "mean_absolute_difference_in_changes_between_members_as_percent_of_their_mean_size": 12.5}}}]}